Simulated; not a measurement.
{"formula": "MoRh", "space_group": "Pmma", "property": "surface energy and work function", "of": {"face": "(1 0 0)", "termination": "MoRh, with MoRh at 2.20 Å beneath it as cut"}, "method": {"name": "r²SCAN on a slab", "program": "dft", "known_error": "In our r²SCAN tests, work functions were 0.2 eV too low on average and up to 0.7 (37 faces of 16 crystals), and five elements' mean surface energies within 21% of measurement; compounds' are untested."}, "notes": ["The surface stress is rough: in our test on one face of a metal, it went from 0.8 to 1.9 N/m with the mesh and the thickness.", "The cut breaks 30.4 Mo–Rh (2.70 Å), 7.6 Mo–Mo (2.75 Å) and 7.6 Rh–Rh (2.76 Å) bonds per nm², for the two new faces together.", "The slab is bare and stoichiometric. A learned potential (PET-OMat) chose its cut and starting positions, from which r²SCAN relaxed it. A reconstruction may have been missed, and no other thickness was tried."], "values": {"surface_energy_J_per_m2": 2.49, "work_function_eV": 4.67, "tensile_surface_stress_averaged_over_directions_N_per_m": 1.7, "outer_atoms_move_out_from_slab_middle_A": {"Mo": -0.14, "Rh": -0.01}}, "structure": {"cell": {"a": 4.406, "b": 2.734, "c": 4.807}, "sites": [["Mo", "2e", 0.25, 0, 0.1709], ["Rh", "2f", 0.25, 0.5, 0.6738]], "relaxed_in": "r²SCAN", "starting_structure": "a calculated one from the Materials Project", "slab": {"atoms": 16, "thickness_A": 17.6, "surface_cell": {"a": 2.73, "b": 4.81, "gamma": 90.0}}}, "ground_state": {"method": "r²SCAN", "program": "dft", "energy_above_hull_meV_per_atom": 0, "magnetic_order": "none"}, "run_times": {"this_property": ["The learned potential PET-OMat, first guess at the structure, which DFT may not use (4 atoms): 12 s on 4 vCPUs (Intel Xeon).", "The learned potential PET-OMat, screening and relaxations of candidate slabs, 3 runs (at most 112 atoms): from 28 s (1 face) to 83 s (12 faces) on 16 vCPUs (AMD EPYC), summing to 2.5 min.", "r²SCAN relaxation in a fixed cell, 3 runs (cell with vacuum, 4 steps): from 38 s (12 atoms, 126 k-points) to 2.3 min (20 atoms, 84 k-points) on 16 vCPUs (AMD EPYC), summing to 3.8 min.", "r²SCAN single point, 3 runs (cell with vacuum): from 8 s (12 atoms, 260 k-points) to 62 s (20 atoms, 180 k-points) on 16 vCPUs (AMD EPYC), summing to 94 s.", "r²SCAN single point, 3 runs (4 atoms): from 31 s to 42 s (both of those: 3,600 k-points) on 4 vCPUs, summing to 1.9 min.", "Together these used 2.2 vCPU-hours.", "These runs were for 3 cuts of its faces together."]}}